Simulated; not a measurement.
{"formula": "Ti7Bi2", "space_group": "P-62m", "property": "relaxed structure and formation energy", "method": {"name": "r²SCAN", "program": "dft", "known_error": "On compounds other than oxides and halides in our tests, it missed measured formation enthalpies by 0.06 eV per atom and volumes by 1.6% on average. Its competing phases and elements may have used any of our builds. Put on one zero, their energies agreed within 0.13 meV per atom in nine of ten, but about one magnetic run in fifty ended in another state."}, "notes": ["A learned potential took the relaxation's first steps, and DFT finished it. No distortion of lower symmetry was looked for, except any that an order of spins or orbitals brings, so the crystal may be unstable against one.", "The values with spin–orbit coupling rest on a further run, with no atom moved and the spins started along c. All the others leave it out. In our tests on four compounds of Pb, formation energies lay 0.12 eV per atom below measured enthalpies on average without the coupling, and 0.03 below with it.", "The hull is built from a list of measured and predicted phases of these elements, in the same method. Most of those were relaxed by a learned potential and then loosely by DFT, which in a few left the potential's cell as it was.", "In our tests the cohesive energies of 22 transition metals missed by 0.4 eV per atom on average, and a compound carries its elements' errors in proportion.", "Without spin–orbit coupling, which lowers free atoms of Tl, Pb, Bi and Po, the cohesive energy is too high.", "The states at the Fermi level are averaged over about 0.1 eV.", "A label such as Ti1 counts that element's sites, in the structure's order.", "The formation energy is relative to ω-Ti (lower in r²SCAN than its usual form) and rhombohedral Bi.", "Our list of phases has no other structure of this formula, so none was compared."], "caution": "Some of these results are doubtful; see the notes after them.", "values": {"formation_energy_eV_per_atom": -0.078, "energy_above_hull_meV_per_atom": 90, "cohesive_energy_eV_per_atom": 4.23, "band_gap_eV": 0.0, "states_at_fermi_level_per_eV_per_atom": 0.76, "unenhanced_sommerfeld_coefficient_mJ_per_K2_per_mol_of_atoms": 1.79, "density_g_per_cm3": 7.18, "volume_Å3_per_atom": 19.36, "magnetic_order": "ferrimagnetic", "kind_of_order_is_decided_in_this_method": false, "net_moment_μB_per_formula_unit": 0.04, "formation_energy_with_spin_orbit_eV_per_atom": -0.057, "band_gap_with_spin_orbit_eV": 0.0, "states_at_fermi_level_with_spin_orbit_per_eV_per_atom": 0.75, "dimensions_of_bonding": 3, "is_polar": false, "nearest_neighbours_Å": {"Ti–Ti": 2.55, "Ti–Bi": 2.88}, "neighbours": {"Ti1": "9 Ti (6 at 2.55 and 3 at 2.83 Å) [tricapped trigonal prism]", "Ti2": "7 Ti (1 at 2.83, 4 at 3.09 and 2 at 3.35 Å) and 4 Bi at 2.95 Å", "Ti3": "10 Ti (2 at 2.55 and 8 at 3.04 to 3.35 Å, the nearest two 93° apart) and 2 Bi at 2.88 Å", "Bi": "9 Ti (3 at 2.88 and 6 at 2.95 Å)"}, "shortest_distances_of_other_pairs_Å": {"Bi–Bi": 3.69}, "lowest_mixture_of_other_formulas": [{"formula": "Ti3Bi", "space_group": "C2/m", "share_of_atoms": 0.889, "formation_energy_eV_per_atom": -0.189, "structure_is_from": "our own calculations"}, {"formula": "Ti", "share_of_atoms": 0.111}], "energy_above_that_mixture_meV_per_atom": 90}, "structure": {"cell": {"a": 7.382, "c": 3.693}, "sites": [["Ti", "1a", 0, 0, 0], ["Ti", "3f", 0.384, 0, 0], ["Ti", "3g", 0.7621, 0, 0.5], ["Bi", "2d", "1/3", "2/3", 0.5]], "relaxed_in": "r²SCAN", "before_relaxation": {"source": "a calculated one from the Open Quantum Materials Database", "space_group": "P-62m", "cell": {"a": 7.436, "c": 3.62}, "sites": [["Ti", "1a", 0, 0, 0], ["Ti", "3f", 0.3768, 0, 0], ["Ti", "3g", 0.7626, 0, 0.5], ["Bi", "2d", "1/3", "2/3", 0.5]]}}, "notes_on_the_results": {"notes": ["Another order lies about as low in the rougher runs, and the net moment is small, so the kind of order isn't decided.", "The relaxed crystal is itself among the listed phases, one from OQMD.", "DFT often gives a metal weak moments that the real one lacks, so this one's may not be real.", "In its magnetic order, a distortion shifts atoms by up to 0.02 Å, which is averaged out in the structure that is given."]}, "run_times": {"relaxation_and_ground_state": ["The learned potential PET-MAD, first guess at the structure, which DFT may not use (9 atoms): 13 s on 4 vCPUs (AMD EPYC).", "r²SCAN single point, 12 runs (9 atoms): from 12 s (250 k-points, light settings) to 49 s (250 k-points, spin-polarised, light settings) on 4 vCPUs (AMD EPYC), summing to 5.2 min.", "r²SCAN single point, 3 runs (spin-polarised): from 21 s to 23 s (both of those: 9 atoms, 540 k-points) on 16 vCPUs (AMD EPYC), summing to 66 s.", "r²SCAN relaxation (9 atoms, 250 k-points, 7 steps): 28 s on 4 vCPUs (AMD EPYC).", "r²SCAN relaxation, 2 runs (9 atoms, 250 k-points, spin-polarised): 28 s (5 steps) and 34 s (6 steps) on 16 vCPUs (AMD EPYC).", "r²SCAN single point with band energies (9 atoms, 540 k-points, bands at 226 k-points, spin-polarised): 36 s on 16 vCPUs (AMD EPYC).", "r²SCAN single point with density of states (9 atoms, 128 k-points, 1,024-point k-mesh for the density of states, spin-polarised): 18 s on 16 vCPUs (AMD EPYC).", "r²SCAN+SOC single point with density of states (9 atoms, 128 k-points, 1,024-point k-mesh for the density of states): 91 s on 16 vCPUs (AMD EPYC).", "Together these used 96 vCPU-minutes."]}}